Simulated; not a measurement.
{"title": "the first reaction of F₂ near the Ge–Ge back bond of (*Ge)GeF₃, on Si₀.₅Ge₀.₅(100)-(2×1), with one F on each dimer atom (after 2 F₂)", "sort": "an etchant's first reaction at a bond", "process": "chemical etching, by neutral molecules or atoms in a vacuum, with no ions, light or solvent", "equation": "the surface + F₂(g) → F (on a further Si51 and a further Ge56) + F (on the site's own Ge52), with the surface's Si51–Ge56 parted", "notation": "A star marks an atom that is bound to the rest of the solid, a dot a dangling bond, and (g) one molecule or atom in the gas.", "surface": "Si₀.₅Ge₀.₅(100)-(2×1), with one F on each dimer atom. It was made from the H-ended face, with F in place of each H. The surface had already been through (*Ge)₂(*SiF)GeF + F₂(g) → (*Ge)₂GeF₂ + *SiF₂. Then came (*Ge)₂GeF₂ + F₂(g) → (*Ge)GeF₃ + *GeF. Each earlier step gave the lowest such product that a search found, whatever its barrier.", "molecules": ["F₂, fluorine"], "method": {"slab": "The slab was cut from the bulk crystal, with 7 atomic layers and an H-capped back. The lowest 2 layers and their H are held. For this record DFT relaxed all but the 32 held atoms of the slab's 84 (Ge₂₈Si₂₈H₁₆F₁₂), in a periodic cell of 11.07 by 11.07 Å at 90° (1.22 nm²) that is 25 Å high.", "dft": "Plane-wave PAW DFT, with a cutoff of 570 eV (around which the plane waves fade out), a 2×2 mesh of k-points shifted from Γ by 0.5 and 0.5 of a step, Gaussian smearing of 0.01 eV and a dipole correction. Each gas is one molecule in a box, at the same cutoff. Structures were converged on r²SCAN+rVV10's own forces, to 0.03 eV/Å unless a doubt says otherwise, by our optimiser, in which a learned potential only chooses the next point. Each energy is then a single point with a search for lower electronic states, magnetic ones included. The values in HSE06-D3(BJ), rev-vdW-DF2 and RPBE are such single points on r²SCAN+rVV10's structures, and not those methods' own minima or saddles. RPBE has no dispersion term, so can put a state that dispersion binds, as it does a large adsorbed molecule, far too high.", "search": "Paths were searched with the potential PET-MAD (PET-MAD-S 1.6, learned from r²SCAN without spin), with D3(BJ) added. From 3 choices of reacting atoms it relaxed 112 poses with the bonds half made, tried to climb from 16 of them to saddles, and drove the bonds from 10 other starts, and found 10 paths, repeats included. The choices were of these sorts: end on; side on. 5 of the lowest paths were then tried in DFT. The record gives one that runs downhill from the gas if there is one, and otherwise the lowest, preferring those without side reactions. Each saddle has a negative curvature in DFT, and was followed down on both sides. A lower path, or another reaction altogether, may exist. Any barrier between the gas and the path's start wasn't searched for in DFT. Beside those counts, a second search from 40 new starts, with another learned potential, offered DFT no further path. Paths that begin after some other reaction were refused.", "zero_point_terms": "They are harmonic, from the vibrations of 12 atoms at and around the reacting bonds, with all the others held.", "warnings": "The optimiser's points go through the program's interface for dynamics, which can warn of a trajectory's energy whenever the search jumps to an unrelated structure. A real change of electronic state at a given structure shows against its single point, and is then listed as a doubt."}, "known_errors": ["Where 17 saddles from the same search were set against experiments, mostly for small molecules on silicon and metals, r²SCAN+rVV10's energy from the gas was off by 0.38 eV on average (70% of their mean size), and too low in 16. Against seven measured activation energies of eliminations from silanes, halodisilanes and germanes in the gas, r²SCAN+rVV10 with zero-point terms was off by 0.18 eV on average (8%), and missed our mark on the changes between like reactions (0.28 eV off, or about 100% of their mean size). On those molecules ωB97M-V (7%) and CCSD(T) (5%) met our marks. The highest step of one atom's removal didn't predict the measured activation energies of eight whole etches of Si and SiO₂, and missed our mark. Three of those, all by halogens or their atoms, had a stage for which no path to a stable product was found, and the other five were off by 0.8 eV on average (about 80%).", "In a random 44 steps with a whole barrier, a harder search from another seed moved that by a mean 0.04 eV (3%), and lowered no highest saddle by over 0.05 eV, but in two it found only a barrier 0.3 or 0.5 eV (5 or 48%) higher. Of eight with a partial or stray path, it lowered one by 1.05 eV (75% of those barriers' mean). Of 11 with no barrier, it gave a saddle in one. ", "Energies are electronic ones, extrapolated to no smearing, with no zero-point, thermal or entropy terms and no spin–orbit coupling. They hold for this slab and coverage, and the slab's size wasn't varied for this case.", "A surface that earlier steps prepared may not be in its lowest form. ", "Only this bond was searched, so the etchant may react more easily at another. "], "doubts": ["The alloy is one random arrangement, with each layer half Ge and every dimer Si–Ge, whereas Ge gathers at a real face.", "Some of these results are doubtful; see the notes after them."], "reacting_bonds": {"mechanism_searched": "A search for the cleavage of just this bond found no path from the whole etchant and surface. So this one asked only for one F–F bond's parting beside it, and the equation tells what followed.", "how_the_search_began": "side on", "bonds_to_break": ["F85–F86"], "pairs_that_the_search_drew_together": ["Ge52–F85", "Ge44–F86"], "bonds_free_to_break_or_stay": ["Ge52–Ge44"]}, "outcome": "One saddle was found on the path.", "values": [{"quantity": "barrier", "definition": "The energy of the saddle less that of the path's start.", "eV": {"r²SCAN+rVV10": 0.02, "HSE06-D3(BJ)": 0.07, "rev-vdW-DF2": 0.03, "RPBE": 0.09}, "agreement": "The slab's 3 methods with dispersion span 0.05 eV.", "zero_point_term_to_add_eV": {"r²SCAN+rVV10": -0.01}}, {"quantity": "saddle's energy from the gas", "definition": "The energy of the saddle less that of the reactants apart. It's negative where the saddle lies below the gas's level.", "eV": {"r²SCAN+rVV10": -0.14, "HSE06-D3(BJ)": 0.03, "rev-vdW-DF2": -0.06, "RPBE": 0.25}, "agreement": "The slab's 3 methods with dispersion lie on both sides of zero, and span 0.17 eV, or 121% of r²SCAN+rVV10's value. RPBE, without dispersion, has the opposite sign to r²SCAN+rVV10.", "zero_point_term_to_add_eV": {"r²SCAN+rVV10": 0.01}}, {"quantity": "reverse barrier", "definition": "The energy of the saddle less that of the path's end.", "eV": {"r²SCAN+rVV10": 6.01, "HSE06-D3(BJ)": 5.8, "rev-vdW-DF2": 5.73, "RPBE": 5.28}, "agreement": "The slab's 3 methods with dispersion span 0.28 eV, or 5% of r²SCAN+rVV10's value.", "zero_point_term_to_add_eV": {"r²SCAN+rVV10": -0.03}}, {"quantity": "largest rise", "definition": "Each method's own largest rise from one state to a later one, between the reactants and the products, among the states that it calculated. In r²SCAN+rVV10 it's from the path's start to the saddle.", "eV": {"r²SCAN+rVV10": 0.02, "HSE06-D3(BJ)": 0.07, "rev-vdW-DF2": 0.03, "RPBE": 0.25}, "agreement": "The slab's 3 methods with dispersion span 0.05 eV.", "zero_point_term_to_add_eV": {"r²SCAN+rVV10": -0.01}}, {"quantity": "adsorption energy", "definition": "The energy of the path's start less that of the reactants apart. It's negative where the gas binds, before it reacts. Only places near the reacting sites were searched.", "eV": {"r²SCAN+rVV10": -0.16, "HSE06-D3(BJ)": -0.04, "rev-vdW-DF2": -0.08, "RPBE": 0.16}, "agreement": "The slab's 3 methods with dispersion agree on the sign, and span 0.12 eV, or 75% of r²SCAN+rVV10's value. RPBE, without dispersion, has the opposite sign to r²SCAN+rVV10.", "zero_point_term_to_add_eV": {"r²SCAN+rVV10": 0.02}}, {"quantity": "reaction energy", "definition": "The energy of the path's end less that of the reactants apart. It's negative where the step releases energy. The product is the minimum in which this path ends, and may not be the lowest.", "eV": {"r²SCAN+rVV10": -6.15, "HSE06-D3(BJ)": -5.77, "rev-vdW-DF2": -5.79, "RPBE": -5.03}, "agreement": "The slab's 3 methods with dispersion agree on the sign, and span 0.38 eV, or 6% of r²SCAN+rVV10's value. RPBE, without dispersion, has the same sign as r²SCAN+rVV10.", "zero_point_term_to_add_eV": {"r²SCAN+rVV10": 0.05}}], "rate_constants": {"about": "log₁₀ of rates in s⁻¹ over one saddle at one site, by harmonic transition-state theory. Each takes its method's energies, and r²SCAN+rVV10's quantum vibrations of the atoms that the zero-point terms cover, with those under 50 cm⁻¹ raised to that. The spread is that of the methods with dispersion. It isn't the whole error, since tunnelling, other paths, anharmonic motion and the other atoms' entropy are left out. None is given where a barrier is too low for the theory, or from a molecule that the method binds by under 3kT. They haven't been checked against measurements, and aren't rates of growth or etching.", "tables": [{"of": "From the gas over the saddle. It's for a free site and an ideal gas at 1 Torr, and holds while adsorbed molecules mostly desorb again. None is given where they would mostly fill the site.", "rates": [{"celsius": 25, "log10_per_second": {"r²SCAN+rVV10": 4.9, "HSE06-D3(BJ)": 2.1, "rev-vdW-DF2": 3.6, "RPBE": -1.6}, "spread_in_decades": 2.8}, {"celsius": 250, "log10_per_second": {"r²SCAN+rVV10": 4.3, "HSE06-D3(BJ)": 2.7, "rev-vdW-DF2": 3.5, "RPBE": 0.6}, "spread_in_decades": 1.6}, {"celsius": 600, "log10_per_second": {"r²SCAN+rVV10": 4.1, "HSE06-D3(BJ)": 3.1, "rev-vdW-DF2": 3.6, "RPBE": 1.9}, "spread_in_decades": 1.0}]}, {"of": "Backwards from the path's end over the saddle.", "rates": [{"celsius": 25, "log10_per_second": {"r²SCAN+rVV10": -87.5, "HSE06-D3(BJ)": -84.0, "rev-vdW-DF2": -82.7, "RPBE": -75.2}, "spread_in_decades": 4.8}, {"celsius": 250, "log10_per_second": {"r²SCAN+rVV10": -43.8, "HSE06-D3(BJ)": -41.8, "rev-vdW-DF2": -41.0, "RPBE": -36.7}, "spread_in_decades": 2.8}, {"celsius": 600, "log10_per_second": {"r²SCAN+rVV10": -20.6, "HSE06-D3(BJ)": -19.3, "rev-vdW-DF2": -18.9, "RPBE": -16.3}, "spread_in_decades": 1.7}]}]}, "notes": ["In the potential, 2 of the 10 paths that were found reached the product with no saddle."], "states": {"about": "All of these are r²SCAN+rVV10's, unless a key names another method. An atom's number is its place in the cell, and a bonded neighbour is any atom within about 1.3 times the sum of the covalent radii, which at a saddle can be a mere contact. Energies count from the surface before the step, with any arriving gas far away. An imaginary wavenumber is from DFT's curvature along a direction that the optimiser's model gave, so its size is a lower limit. Bader's charges are left out where their basins were doubtful, and on a slab with covalent bonds between like atoms, where their signs can mislead. Löwdin's are on another scale, and are too positive by the electrons that their orbitals miss, as their mean shows. A slab's gap and edges are those of the whole thin slab at its k-points, surface states and underside included, so they aren't the material's own. Those points omit Γ, so they can overstate even the slab's gap, and serve only to compare states. Where a molecule has no bound empty level, its LUMO is a state of its box. The dipole is the whole cell's, and is positive where its positive end is on top.", "in_order": [{"state": "the surface before the step", "is": "a minimum", "lengths_Å": {"Ge52–Ge44": 2.41}, "bonded_neighbours_Å": {"Ge44": "Si51 2.38, Ge52 2.41, Ge39 2.44, Ge36 2.44", "Ge52": "F81 1.70, F76 1.75, F84 1.76, F83 2.32, Ge44 2.41"}, "loewdin_charges_e": {"Ge44": -0.09, "Ge52": 1.5, "mean of all atoms": 0.04}, "gap_eV": {"r²SCAN+rVV10": 1.65, "HSE06-D3(BJ)": 2.07}, "band_edges_from_the_vacuum_eV": {"r²SCAN+rVV10": {"highest_filled": -7.25, "lowest_empty": -5.61}, "HSE06-D3(BJ)": {"highest_filled": -7.61, "lowest_empty": -5.54}}, "dipole_e_Å": -1.51}, {"state": "the arriving gas", "is": "a molecule of F₂", "lengths_Å": {"F85–F86": 1.4}, "bonded_neighbours_Å": {"F85": "F86 1.40", "F86": "F85 1.40"}, "loewdin_charges_e": {"F85": 0.02, "F86": 0.02, "mean of all atoms": 0.02}, "homo_lumo_gap_eV": {"r²SCAN+rVV10": 4.73, "HSE06-D3(BJ)": 7.19}}, {"state": "the path's start", "is": "a minimum", "energy_eV": -0.16, "lengths_Å": {"F85–F86": 1.4, "Ge52–F85": 4.5, "Ge44–F86": 4.23, "Ge52–Ge44": 2.42}, "bonded_neighbours_Å": {"Ge44": "Si51 2.38, Ge52 2.42, Ge36 2.44, Ge39 2.44", "Ge52": "F81 1.70, F76 1.75, F84 1.76, F83 2.32, Ge44 2.42", "F85": "F86 1.40", "F86": "F85 1.40"}, "loewdin_charges_e": {"Ge44": -0.08, "Ge52": 1.49, "F85": 0.03, "F86": 0.01, "mean of all atoms": 0.04}, "gap_eV": {"r²SCAN+rVV10": 1.44, "HSE06-D3(BJ)": 2.07}, "dipole_e_Å": -1.45}, {"state": "the saddle", "is": "a saddle", "energy_eV": -0.14, "lengths_Å": {"F85–F86": 1.4, "Ge52–F85": 3.98, "Ge44–F86": 3.73, "Ge52–Ge44": 2.42}, "imaginary_wavenumber_per_cm": 39, "bonded_neighbours_Å": {"Ge44": "Si51 2.38, Ge52 2.42, Ge36 2.45, Ge39 2.45", "Ge52": "F81 1.70, F76 1.75, F84 1.76, F83 2.32, Ge44 2.42", "F85": "F86 1.40", "F86": "F85 1.40"}, "loewdin_charges_e": {"Ge44": -0.08, "Ge52": 1.49, "F85": 0.04, "F86": 0.0, "mean of all atoms": 0.04}, "gap_eV": {"r²SCAN+rVV10": 0.97, "HSE06-D3(BJ)": 2.04}, "dipole_e_Å": -1.43}, {"state": "the path's end", "is": "a minimum", "energy_eV": -6.15, "lengths_Å": {"F85–F86": 2.89, "Ge52–F85": 1.79, "Ge44–F86": 3.29, "Ge52–Ge44": 2.44}, "bonded_neighbours_Å": {"Ge44": "Si51 2.36, Ge39 2.41, Ge52 2.44, Ge36 2.44", "Ge52": "F81 1.71, F76 1.75, F85 1.79, F84 1.90, Ge44 2.44", "F85": "Ge52 1.79", "F86": "Si51 1.69, Ge56 2.09"}, "loewdin_charges_e": {"Ge44": -0.12, "Ge52": 1.62, "F85": -0.51, "F86": -0.41, "mean of all atoms": 0.04}, "gap_eV": {"r²SCAN+rVV10": 1.58, "HSE06-D3(BJ)": 2.02}, "dipole_e_Å": -1.65, "other_bonds_since_the_reactants": "Si51–F86 and Ge56–F86 formed, and Si51–Ge56 parted"}]}, "structures": {"about": "Positions in Å of the reacting groups and the atoms that hold them, with the vacuum along +z. The minima and saddles are r²SCAN+rVV10's. The slab is periodic in its plane, so two bonded atoms may be printed a cell apart.", "the path's start": "Ge36 5.61 2.85 12.49; Ge39 8.32 -0.08 12.59; Ge44 6.76 1.24 13.93; Si51 4.91 0.34 15.13; Ge52 8.27 1.66 15.77; Ge56 3.22 2.14 15.12; F76 8.43 0.00 16.31; F81 8.13 2.55 17.21; F83 8.31 3.71 14.70; F84 9.95 1.86 15.29; F85 4.74 1.96 18.53; F86 5.35 2.80 17.59", "the saddle": "Ge36 5.61 2.84 12.50; Ge39 8.32 -0.08 12.59; Ge44 6.76 1.23 13.94; Si51 4.91 0.32 15.13; Ge52 8.27 1.66 15.78; Ge56 3.22 2.13 15.13; F76 8.43 0.00 16.32; F81 8.17 2.56 17.21; F83 8.30 3.71 14.70; F84 9.95 1.85 15.28; F85 5.39 2.19 18.46; F86 5.38 2.62 17.12", "the path's end": "Ge36 5.63 2.75 12.52; Ge39 8.32 -0.08 12.56; Ge44 6.93 1.29 13.98; Si51 5.28 0.05 15.14; Ge52 8.27 1.77 15.95; Ge56 2.82 2.61 15.03; F76 8.54 0.09 16.38; F81 9.15 2.74 17.06; F83 8.25 3.82 14.75; F84 9.84 1.72 14.87; F85 6.70 2.03 16.76; F86 4.15 1.15 15.73"}, "notes_on_the_results": {"doubts": ["By the path's end, Si51–Ge56 parted too. The search didn't ask for that, and the energies include it.", "Another proposed path, which might be lower, came to nothing in DFT. The path has a hump, at which no saddle was found.", "At the saddle none of the step's own bonds is clearly forming or breaking: each is either well beyond a bond's length or little changed by the unstable mode, in which F85 moves most. So it's either a very loose saddle or that of another motion on the way, such as a group's turning. Values that rest on it are this path's, and a better path may lie lower."]}, "run_times": ["r²SCAN+rVV10 relaxation, with the learned potential PET-MAD choosing the steps, 16 runs (80 to 86 atoms): 39 to 201 s each on 16 vCPUs (AMD EPYC, Intel Xeon).", "r²SCAN+rVV10 single point, with a search for lower electronic states, 19 runs (80 to 86 atoms): 64 to 293 s each on 16 vCPUs (AMD EPYC, Intel Xeon).", "search for the lowest product with the learned potential PET-MAD and D3(BJ), 3 runs (82 to 86 atoms): 126 to 400 s each on 16 vCPUs (AMD EPYC, Intel Xeon).", "r²SCAN+rVV10 relaxation of a molecule in the DFT code, with the learned potential PET-MAD choosing the steps, 3 runs (2 to 5 atoms): 16 to 64 s each on 8 vCPUs (AMD EPYC, Intel Xeon).", "r²SCAN+rVV10 single point of a molecule in the DFT code, with a search for lower electronic states, 3 runs (2 to 5 atoms): 15 to 22 s each on 8 vCPUs (AMD EPYC, Intel Xeon).", "relaxations with the learned potential PET-MAD and D3(BJ) (84 atoms): 263 s on 8 vCPUs (AMD EPYC).", "search for the step's paths with the learned potential PET-MAD and D3(BJ), 2 runs (86 atoms): 867 to 3,269 s each on 16 vCPUs (AMD EPYC, Intel Xeon).", "starts for a second search with the learned potential PET-MAD and D3(BJ), 2 runs (86 atoms): 300 to 333 s each on 8 vCPUs (AMD EPYC, Intel Xeon).", "searches for saddles and their ends with a learned potential, and not DFT, 2 runs (86 atoms): 140 to 176 s each on one shared H100.", "first guesses at the step's saddles with the learned potential PET-MAD and D3(BJ) (86 atoms): 284 s on 16 vCPUs (Intel Xeon).", "relaxations with a learned potential, and not DFT (81 atoms): 21 s on one shared H100.", "checks of the proposed structures with the learned potential PET-MAD and D3(BJ) (86 atoms): 75 s on 8 vCPUs (AMD EPYC).", "rev-vdW-DF2 single point of a molecule in the DFT code, with a search for lower electronic states, 2 runs (2 to 5 atoms): 8 to 19 s each on 8 vCPUs (AMD EPYC, Intel Xeon).", "RPBE single point of a molecule in the DFT code, with a search for lower electronic states, 2 runs (2 to 5 atoms): 5 to 11 s each on 8 vCPUs (AMD EPYC).", "HSE06-D3(BJ) single point of a molecule in the DFT code, with a search for lower electronic states, 2 runs (2 to 5 atoms): 14 to 15 s each on 8 vCPUs (AMD EPYC).", "ωB97M-V single point of a molecule in the DFT code, with a search for lower electronic states, 2 runs (2 to 5 atoms): 33 to 44 s each on 8 vCPUs (AMD EPYC).", "rev-vdW-DF2 single point, with a search for lower electronic states, 2 runs (81 to 84 atoms): 76 to 161 s each on 16 vCPUs (Intel Xeon).", "RPBE single point, with a search for lower electronic states, 2 runs (81 to 84 atoms): 63 to 107 s each on 16 vCPUs (AMD EPYC, Intel Xeon).", "HSE06-D3(BJ) single point, with a search for lower electronic states, 2 runs (81 to 84 atoms): 20 to 21 s each on one H100.", "ωB97M-V single point, with a search for lower electronic states, 2 runs (81 to 84 atoms): 58 to 65 s each on one H100.", "r²SCAN+rVV10 force constants by finite differences in the DFT code, 5 runs (81 to 86 atoms): 851 to 1,797 s each on 16 vCPUs (AMD EPYC 9755).", "r²SCAN+rVV10 force constants by finite differences in the DFT code, 2 runs (2 to 5 atoms): 20 to 125 s each on 8 vCPUs (AMD EPYC, Intel Xeon).", "r²SCAN+rVV10 search for saddles and their ends in the DFT code, with the learned potential PET-MAD choosing the steps (86 atoms): 9,536 s on 16 vCPUs (Intel Xeon).", "rev-vdW-DF2 single points on 3 structures in the DFT code, with a search for lower electronic states (86 atoms): 293 s on 16 vCPUs (AMD EPYC).", "RPBE single points on 3 structures in the DFT code, with a search for lower electronic states (86 atoms): 315 s on 16 vCPUs (AMD EPYC).", "HSE06-D3(BJ) single points on 3 structures in the DFT code, with a search for lower electronic states (86 atoms): 63 s on one H100.", "search for open lines to the bond with the learned potential PET-MAD and D3(BJ) (86 atoms): 706 s on 16 vCPUs (AMD EPYC)."]}